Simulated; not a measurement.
{"formula": "SrCaFeSnO6", "space_group": "F-43m", "property": "magnetic ordering temperature, exchange couplings and magnons", "method": {"name": "r²SCAN linear response, with a classical Monte Carlo", "program": "The DFT code and UppASD 6.0.2"}, "notes": ["The spins are turned slightly, with all the electrons free to relax, and the energy is mapped on E = −Σ J e·e over pairs of unit vectors, so a positive J favours parallel spins.", "The response leaves out the U with which the crystal was relaxed.", "The Curie–Weiss temperature is much rougher than an ordering temperature, and can have the wrong sign where couplings compete.", "A coupling's neighbours are the number of such pairs that an atom of its first site has, on average.", "The values leave out spin–orbit coupling.", "The remaining notes are on the crystal's structure and ground state.", "r²SCAN+U can choose the wrong magnetic order, or give one to a crystal that really has none."], "caution": "Some of these results are doubtful; see the notes after them.", "structure": {"cell": {"a": 7.869}, "sites": [["Sr", "4a", 0, 0, 0], ["Ca", "4b", 0.5, 0.5, 0.5], ["Fe", "4c", 0.25, 0.25, 0.25], ["Sn", "4d", 0.75, 0.75, 0.75], ["O", "24g", 0.0063, 0.25, 0.25]], "relaxed_in": "r²SCAN+U (U = 2.5 eV on Fe)", "starting_structure": "a calculated one from the Alexandria database"}, "values": {"curie_temperature_K": 352, "mean_field_temperature_K": 462, "curie_weiss_temperature_K": 462, "model_keeps_the_order": true, "magnon_bandwidth_meV": 88, "spin_wave_stiffness_meV_Å2": 264, "exchange_stiffness_pJ_per_m": 3.5, "mean_spins_with_what_they_induce_μB": {"Fe": 4.0}, "chief_couplings": [{"pair": "Fe–Fe", "distance_Å": 5.56, "neighbours": 12, "J_meV": 11.4}, {"pair": "Fe–Fe", "distance_Å": 7.87, "neighbours": 6, "J_meV": -2.2}, {"pair": "Fe–Fe", "distance_Å": 9.64, "neighbours": 24, "J_meV": -0.22}]}, "ground_state": {"method": "r²SCAN+U", "program": "dft", "energy_above_hull_meV_per_atom": 118, "magnetic_order": "ferromagnetic"}, "notes_on_the_results": {"notes": ["An oxide or a halide without a gap is often a false metal, whose couplings can be far from the real crystal's.", "In this calculation it is a metal.", "All of one atom's couplings add up to: Fe +119 meV. The model fades them out between 12 and 24 Å, and each sum is of the faded ones, though the chief couplings are given whole.", "In the model this order is stable against every small turn, so no spiral, canting or other order lies lower.", "The magnons are from linear spin-wave theory without anisotropy. The higher magnons would be broadened by the electrons' spin flips.", "The response is on a k-mesh of 729 points, with a smearing of 0.1 eV.", "A metal's distant couplings converge slowly. In our test on 142 metals of up to 16 atoms, by the force theorem, a k-mesh 1.5 times as fine, with the couplings faded out by 36 Å, changed the mean-field temperature by a median 1%. It changed those stiffnesses and magnon speeds that we would give as values by a median 3%, and one in ten by over 14%, and it reversed the order's stability against small turns in 9 of the metals.", "The remaining notes are on the crystal's structure and ground state.", "The Fe ions lie on a symmetry axis and, by a rough count from the net moment, may have their d level partly filled, and no run started from a Jahn–Teller distortion that alternates from ion to ion. So r²SCAN+U could have missed a gap that needs such a distortion, or an order of the orbitals or charges.", "The crystal comes out as a metal with its U, which suits insulators: a U favours moments, and an order of charges or orbitals that would open a gap can be missed."]}, "run_times": {"this_property": ["r²SCAN single point (10 atoms, 5×5×5 k-mesh, spin-polarised, light settings): 10 s on 4 vCPUs (AMD EPYC).", "r²SCAN single point with exchange couplings (10 atoms, 9×9×9 k-mesh, spin-polarised): 4.7 min on 4 vCPUs (Intel Xeon).", "UppASD, classical Heisenberg Monte Carlo temperature scan with the model's ground state and spin waves (1 spin and 229 couplings per cell, supercells of some thousands of spins): 3.6 min on 2 vCPUs (Intel Xeon).", "Together these used 27 vCPU-minutes."]}}